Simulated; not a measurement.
{"formula": "ZnTe", "space_group": "F-43m", "property": "surface energy and band edges", "of": {"face": "(2 1 1)", "terminations": ["half a plane of ZnTe, with ZnTe at 1.24 Å beneath it as cut", "half a plane of ZnTe, with ZnTe at 1.24 Å beneath it as cut"]}, "method": {"name": "r²SCAN+rVV10 on a slab", "program": "dft"}, "notes": ["The cut leaves half of one plane on each side, and a face that ends in a whole plane can have very different values. The measurements needn't be of this ending.", "The cut breaks 8.8 Zn–Te (2.63 Å) bonds per nm², for the two new faces together.", "The slab's two sides end in the same planes, but their atoms may lie differently, so its energy and stress are their means, and any pair of numbers has one for each.", "The slab is bare and stoichiometric. A learned potential (PET-OMat) chose its cut.", "The values leave out spin–orbit coupling.", "The remaining notes are on the crystal's structure and ground state.", "The gap in r²SCAN+rVV10 is typically 20 to 30% too narrow, by our tests.", "With spin–orbit coupling a gap in r²SCAN+rVV10 is usually too narrow, so it needn't be nearer the real one than the gap without."], "caution": "Some of these results are doubtful; see the notes after them.", "structure": {"cell": {"a": 6.082}, "sites": [["Zn", "4a", 0, 0, 0], ["Te", "4c", 0.25, 0.25, 0.25]], "relaxed_in": "r²SCAN+rVV10", "starting_structure": "a measured one from the Crystallography Open Database", "slab": {"atoms": 72, "thickness_A": 22.3, "surface_cell": {"a": 8.6, "b": 10.54, "gamma": 90.0}}}, "values": {"mean_surface_energy_J_per_m2": null, "ionisation_energy_eV": null, "electron_affinity_eV": null}, "measured": ["The measured electron affinity is 3.53 eV, at room temperature (quoted by Devi et al., Beilstein Journal of Nanotechnology, 2025).", "A measured value depends on the face, and on how clean and flat the surface was."], "ground_state": {"method": "r²SCAN+rVV10", "program": "dft", "energy_above_hull_meV_per_atom": 0, "magnetic_order": "none"}, "notes_on_the_results": {"notes": ["As cut, the slab has an electric field inside, from a polar cut or from charge that passes between its sides, and it wasn't relaxed. Another termination of this face needn't have one. Such a field tilts a slab's levels, and makes its energy depend on its thickness. So its figures are unreliable, and none is given as a value."], "on_the_method": {"known_error": "None applies, since it gives no value."}}, "run_times": {"this_property": ["The learned potential PET-OMat, first guess at the structure, which DFT may not use (2 atoms): 12 s on 4 vCPUs (AMD EPYC).", "The learned potential PET-OMat, screening and relaxations of candidate slabs, 4 runs (at most 128 atoms): from 23 s (1 face) to 54 s (7 faces) on 16 vCPUs (AMD EPYC), summing to 2.5 min.", "r²SCAN+rVV10 relaxation in a fixed cell, 4 runs (cell with vacuum): from 40 s (14 atoms, 12 k-points, 3 steps) to 1.8 min (20 atoms, 12 k-points, 5 steps) on 16 vCPUs (AMD EPYC), summing to 4.7 min.", "r²SCAN+rVV10 single point, 10 runs: from 3 s (2 atoms, 240 k-points) to 63 s (20 atoms, 16 k-points, cell with vacuum) on 4 vCPUs (AMD EPYC), summing to 3.5 min.", "r²SCAN+rVV10 single point, 9 runs: from 20 s (4 atoms, 2,226 k-points) to 8.6 min (30 atoms, 78 k-points, cell with vacuum) on 16 vCPUs, summing to 21 min.", "r²SCAN+rVV10 single point (72 atoms, 42 k-points, cell with vacuum): 15 min on 32 vCPUs (AMD EPYC).", "r²SCAN+rVV10 single point with band energies, 2 runs (cell with vacuum): 34 s (20 atoms, 20 k-points, bands at 26 k-points) and 65 s (28 atoms, 16 k-points, bands at 16 k-points) on 16 vCPUs (AMD EPYC).", "r²SCAN+rVV10 single point with band energies, 2 runs (2 atoms, bands at 1 k-point): 2 s (6×6×6 k-mesh) and 2 s (5×5×5 k-mesh) on 4 vCPUs (AMD EPYC).", "HSE06 single point with band energies (2 atoms, 6×6×6 k-mesh, bands at 3 k-points): 22 s on 16 vCPUs (Intel Xeon).", "HSE06 single point, 2 runs (cell with vacuum): 51 s (14 atoms, 6 k-points) and 2.9 min (20 atoms, 4 k-points) on 16 vCPUs (AMD EPYC).", "Together these used 17 vCPU-hours.", "These runs were for 5 cuts of its faces together."]}}